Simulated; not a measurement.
{"series": "Wet etching of SiH₂–SiH₂ in the ring SiH₂(SiH₂)₄, with 3 further water molecules", "what_changes": "the etchant", "about": "These values are gathered from the members' own records, and the series may have further members that aren't given here. A pair of members is compared in the methods that have both. The methods disagree on it if two put it in opposite orders, each by more than any stated margin, and it's otherwise too close to tell if one is within that margin. Signs are counted likewise. A percentage is null where the mean size is within the margin. Agreement between methods doesn't show that they're right.", "quantities": [{"quantity": "the free-energy barrier at 25 °C, in kJ/mol, as the largest rise from the separate reactants, their complex or an intermediate", "methods_and_checks": ["Each cluster is a free molecule, whose name gives the bond that breaks after a dash, or as atoms 1 and 2 of its SMILES, and one step's rate isn't a film's etch rate. The functionals' values are def2-TZVPD single points by PySCF 2.15.1, in SMD water unless another continuum is named, on B3LYP-D4's structures, which a learned potential proposed, and with B3LYP-D4's vibrations. Any CCSD(T) is Psi4 1.11's DLPNO, with MP2's correction to the basis limit and ωB97M-V's solvation. The separate reactants are the cluster alone, and the etchant with its waters, each at 1 mol/L but for water, which is pure. Every method's barrier is along the path whose top is the lowest found by ωB97M-V, though it may start from a minimum beside that path, and every method's highest free energy is on that same path, which needn't be the lowest by the other methods. These calculations missed their check against measurements. ωB97M-V's barriers are 13 kJ/mol (17%) off on average for molecules in water, and order 49 of 53 clearly different pairs rightly, but its differences are about as far off as the measured ones are large. Against films' etch rates it's 27 kJ/mol (30%) off for Si, Ge and their compounds, and 44 (54%) too low for metals' oxides. It orders only 24 of 35 clear pairs of films rightly, and wrongly makes nitride faster than silica in dilute HF, and Ge slower than Si in H₂O₂.", {"for": ["OH⁻"], "about": "Water's own path also runs in such a bath, so a barrier above water's doesn't mean that this etchant slows the step."}, {"for": ["H₂O₂, as an oxidant", "HO₂⁻, as an oxidant", "peracetic acid, as an oxidant"], "about": "In our oxidations by peroxides, ωB97M-V is on average 14 kJ/mol (about 12% of the barrier) above CCSD(T) at 100 highest saddles whose O–O is over 1.7 Å, by up to 49, but on average level with it at 292 shorter ones. So a barrier with a long O–O is probably too high, and its choice between two mechanisms with unlike O–O lengths is unreliable."}, {"for": ["H₂O₂, as an oxidant", "HO₂⁻, as an oxidant", "peracetic acid, as an oxidant"], "about": "The products' complex is the lowest oxidised form that was found, which may lie further steps beyond the last saddle."}], "members": [{"member": "water", "note": "Direct.", "ωB97M-V": 116.2, "PBE0-D3(BJ)": 111.9, "r²SCAN-D4": 109.1, "LC-ωPBE-D3(BJ)": 125.3, "CCSD(T)": 136.1, "ωB97M-V in C-PCM": 128.0}, {"member": "OH⁻", "note": "Associative.", "ωB97M-V": 53.2, "PBE0-D3(BJ)": 54.9, "r²SCAN-D4": 54.2, "LC-ωPBE-D3(BJ)": 68.8, "CCSD(T)": 57.8, "ωB97M-V in C-PCM": 49.7}, {"member": "HF", "note": "Direct.", "ωB97M-V": 103.5, "PBE0-D3(BJ)": 108.0, "r²SCAN-D4": 102.7, "LC-ωPBE-D3(BJ)": 118.1, "CCSD(T)": 120.0, "ωB97M-V in C-PCM": 115.5}, {"member": "F⁻", "note": "Associative.", "ωB97M-V": 80.6, "PBE0-D3(BJ)": 88.3, "r²SCAN-D4": 77.4, "LC-ωPBE-D3(BJ)": 99.0, "CCSD(T)": 95.4, "ωB97M-V in C-PCM": 76.7}, {"member": "HF₂⁻", "note": "Associative. Its record lists a doubt.", "ωB97M-V": 88.0, "PBE0-D3(BJ)": 99.3, "r²SCAN-D4": 89.3, "LC-ωPBE-D3(BJ)": 114.8, "ωB97M-V in C-PCM": 83.4}, {"member": "H₂O₂, as an oxidant", "note": "Oxidation in several steps.", "ωB97M-V": 131.7, "PBE0-D3(BJ)": 117.3, "r²SCAN-D4": 84.8, "LC-ωPBE-D3(BJ)": 153.4, "ωB97M-V in C-PCM": 139.7}, {"member": "HO₂⁻, as an oxidant", "note": "Oxidation in several steps.", "ωB97M-V": 65.3, "PBE0-D3(BJ)": 57.9, "r²SCAN-D4": 38.5, "LC-ωPBE-D3(BJ)": 95.2, "ωB97M-V in C-PCM": 56.8}, {"member": "peracetic acid, as an oxidant", "note": "Oxidation in several steps.", "ωB97M-V": 105.2, "PBE0-D3(BJ)": 99.2, "LC-ωPBE-D3(BJ)": 122.0, "ωB97M-V in C-PCM": 119.2}]}, {"quantity": "the path's highest free energy above the separate reactants at 25 °C, in kJ/mol", "methods_and_checks": ["Each cluster is a free molecule, whose name gives the bond that breaks after a dash, or as atoms 1 and 2 of its SMILES, and one step's rate isn't a film's etch rate. The functionals' values are def2-TZVPD single points by PySCF 2.15.1, in SMD water unless another continuum is named, on B3LYP-D4's structures, which a learned potential proposed, and with B3LYP-D4's vibrations. Any CCSD(T) is Psi4 1.11's DLPNO, with MP2's correction to the basis limit and ωB97M-V's solvation. The separate reactants are the cluster alone, and the etchant with its waters, each at 1 mol/L but for water, which is pure. Every method's barrier is along the path whose top is the lowest found by ωB97M-V, though it may start from a minimum beside that path, and every method's highest free energy is on that same path, which needn't be the lowest by the other methods. These calculations missed their check against measurements. ωB97M-V's barriers are 13 kJ/mol (17%) off on average for molecules in water, and order 49 of 53 clearly different pairs rightly, but its differences are about as far off as the measured ones are large. Against films' etch rates it's 27 kJ/mol (30%) off for Si, Ge and their compounds, and 44 (54%) too low for metals' oxides. It orders only 24 of 35 clear pairs of films rightly, and wrongly makes nitride faster than silica in dilute HF, and Ge slower than Si in H₂O₂.", {"for": ["OH⁻"], "about": "Water's own path also runs in such a bath, so a barrier above water's doesn't mean that this etchant slows the step."}, {"for": ["H₂O₂, as an oxidant", "HO₂⁻, as an oxidant", "peracetic acid, as an oxidant"], "about": "In our oxidations by peroxides, ωB97M-V is on average 14 kJ/mol (about 12% of the barrier) above CCSD(T) at 100 highest saddles whose O–O is over 1.7 Å, by up to 49, but on average level with it at 292 shorter ones. So a barrier with a long O–O is probably too high, and its choice between two mechanisms with unlike O–O lengths is unreliable."}, {"for": ["H₂O₂, as an oxidant", "HO₂⁻, as an oxidant", "peracetic acid, as an oxidant"], "about": "The products' complex is the lowest oxidised form that was found, which may lie further steps beyond the last saddle."}], "members": [{"member": "water", "ωB97M-V": 116.2, "PBE0-D3(BJ)": 111.9, "r²SCAN-D4": 109.1, "LC-ωPBE-D3(BJ)": 125.3, "CCSD(T)": 136.1, "ωB97M-V in C-PCM": 128.0}, {"member": "OH⁻", "ωB97M-V": 53.2, "PBE0-D3(BJ)": 54.9, "r²SCAN-D4": 54.2, "LC-ωPBE-D3(BJ)": 68.8, "CCSD(T)": 57.8, "ωB97M-V in C-PCM": 49.7}, {"member": "HF", "ωB97M-V": 103.5, "PBE0-D3(BJ)": 108.0, "r²SCAN-D4": 102.7, "LC-ωPBE-D3(BJ)": 118.1, "CCSD(T)": 120.0, "ωB97M-V in C-PCM": 115.5}, {"member": "F⁻", "ωB97M-V": 80.6, "PBE0-D3(BJ)": 88.3, "r²SCAN-D4": 77.4, "LC-ωPBE-D3(BJ)": 99.0, "CCSD(T)": 95.4, "ωB97M-V in C-PCM": 76.7}, {"member": "HF₂⁻", "ωB97M-V": 88.0, "PBE0-D3(BJ)": 99.3, "r²SCAN-D4": 89.3, "LC-ωPBE-D3(BJ)": 114.8, "ωB97M-V in C-PCM": 83.4}, {"member": "H₂O₂, as an oxidant", "ωB97M-V": 131.7, "PBE0-D3(BJ)": 117.3, "r²SCAN-D4": 84.8, "LC-ωPBE-D3(BJ)": 153.4, "ωB97M-V in C-PCM": 139.7}, {"member": "HO₂⁻, as an oxidant", "ωB97M-V": 65.3, "PBE0-D3(BJ)": 57.9, "r²SCAN-D4": 38.5, "LC-ωPBE-D3(BJ)": 95.2, "ωB97M-V in C-PCM": 56.8}, {"member": "peracetic acid, as an oxidant", "ωB97M-V": 105.2, "PBE0-D3(BJ)": 99.2, "LC-ωPBE-D3(BJ)": 122.0, "ωB97M-V in C-PCM": 119.2}]}, {"quantity": "the free energy of the whole reaction with the neutral reagent, between separate molecules with no explicit water at 25 °C, in kJ/mol", "methods_and_checks": ["Each cluster is a free molecule, whose name gives the bond that breaks after a dash, or as atoms 1 and 2 of its SMILES, and one step's rate isn't a film's etch rate. The functionals' values are def2-TZVPD single points by PySCF 2.15.1, in SMD water unless another continuum is named, on B3LYP-D4's structures, which a learned potential proposed, and with B3LYP-D4's vibrations. Any CCSD(T) is Psi4 1.11's DLPNO, with MP2's correction to the basis limit and ωB97M-V's solvation. The separate reactants are the cluster alone, and the etchant with its waters, each at 1 mol/L but for water, which is pure.", "Against eight measured equilibria, ωB97M-V's net reactions are 28 kJ/mol (109%) too favourable for the four in which HF replaces a borate's OH, and 6 (47%) off on average for the rest.", {"for": ["HF"], "about": "Against the NBS tables (Wagman et al., J. Phys. Chem. Ref. Data 11, Suppl. 2, 1982), ωB97M-V in SMD hydrates a lone HF 14 kJ/mol (43%) too weakly, and a water 4 kJ/mol (16%) too strongly, which by itself makes the side with HF too high."}], "members": [{"member": "water", "ωB97M-V": -53.0, "PBE0-D3(BJ)": -34.1, "r²SCAN-D4": -46.5, "LC-ωPBE-D3(BJ)": -42.1, "CCSD(T)": -44.7, "ωB97M-V in C-PCM": -54.6}, {"member": "HF", "ωB97M-V": -85.5, "PBE0-D3(BJ)": -63.6, "r²SCAN-D4": -79.7, "LC-ωPBE-D3(BJ)": -72.8, "CCSD(T)": -76.9, "ωB97M-V in C-PCM": -85.3}, {"member": "H₂O₂, as an oxidant", "ωB97M-V": -487.4, "PBE0-D3(BJ)": -461.3, "r²SCAN-D4": -475.5, "LC-ωPBE-D3(BJ)": -477.9, "CCSD(T)": -494.4, "ωB97M-V in C-PCM": -489.5}, {"member": "peracetic acid, as an oxidant", "ωB97M-V": -490.8, "PBE0-D3(BJ)": -462.3, "r²SCAN-D4": -469.4, "LC-ωPBE-D3(BJ)": -482.3, "CCSD(T)": -495.0, "ωB97M-V in C-PCM": -490.9}], "agreement": {"margin": 4.0, "all methods": {"on_each_member's_sign": {"agree": 4, "disagree": 0}, "on_each_pair's_order": {"agree": 5, "disagree": 1}}, "PBE0-D3(BJ) against ωB97M-V": {"on_each_member's_sign": {"agree": 4, "disagree": 0}, "on_each_pair's_order": {"agree": 5, "disagree": 0, "too_close_to_tell": 1}, "mean_difference": 23.8, "mean_absolute_difference_as_percent_of_the_mean_size": 8.5, "mean_absolute_difference_in_changes_between_members_as_percent_of_their_mean_size": 1.9}, "r²SCAN-D4 against ωB97M-V": {"on_each_member's_sign": {"agree": 4, "disagree": 0}, "on_each_pair's_order": {"agree": 5, "disagree": 0, "too_close_to_tell": 1}, "mean_difference": 11.4, "mean_absolute_difference_as_percent_of_the_mean_size": 4.1, "mean_absolute_difference_in_changes_between_members_as_percent_of_their_mean_size": 3.0}, "LC-ωPBE-D3(BJ) against ωB97M-V": {"on_each_member's_sign": {"agree": 4, "disagree": 0}, "on_each_pair's_order": {"agree": 5, "disagree": 0, "too_close_to_tell": 1}, "mean_difference": 10.4, "mean_absolute_difference_as_percent_of_the_mean_size": 3.7, "mean_absolute_difference_in_changes_between_members_as_percent_of_their_mean_size": 0.8}, "CCSD(T) against ωB97M-V": {"on_each_member's_sign": {"agree": 4, "disagree": 0}, "on_each_pair's_order": {"agree": 5, "disagree": 0, "too_close_to_tell": 1}, "mean_difference": 1.43, "mean_absolute_difference_as_percent_of_the_mean_size": 2.5, "mean_absolute_difference_in_changes_between_members_as_percent_of_their_mean_size": 3.5}, "ωB97M-V in C-PCM against ωB97M-V": {"on_each_member's_sign": {"agree": 4, "disagree": 0}, "on_each_pair's_order": {"agree": 5, "disagree": 0, "too_close_to_tell": 1}, "mean_difference": -0.9, "mean_absolute_difference_as_percent_of_the_mean_size": 0.4, "mean_absolute_difference_in_changes_between_members_as_percent_of_their_mean_size": 0.5}}}]}